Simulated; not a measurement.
{"formula": "Cs5PTe", "space_group": "P4/mmm", "property": "electric field gradients and quadrupole couplings", "method": {"name": "r²SCAN+rVV10", "program": "dft", "known_error": "In our tests on 74 crystals, 83 quadrupole couplings of various elements lay typically 10% from the measured ones, and within 25% four times in five, though small ones can be far off."}, "notes": ["The gradients are for atoms at rest. Vzz is the tensor's principal value of largest size. A coupling is the size of eQVzz/h, for the isotope's tabulated quadrupole moment Q (Stone, IAEA, INDC(NDS)-0833, 2021). A site's number counts its element's sites in the structure's order.", "Spin–orbit coupling is left out, which can move the gradients at and beside Te. In our tests it moved some heavy elements' by next to nothing, and Bi's in Bi₂Se₃ by over half."], "caution": "The crystal's structure or ground state is in some doubt; see the notes after the results.", "structure": {"cell": {"a": 5.879, "c": 9.36}, "sites": [["Cs", "1a", 0, 0, 0], ["Cs", "4i", 0, 0.5, 0.2929], ["P", "1b", 0, 0, 0.5], ["Te", "1c", 0.5, 0.5, 0]], "relaxed_in": "r²SCAN+rVV10", "starting_structure": "a guess, made by putting other elements into another crystal's structure, and relaxing or resizing it with learned potentials"}, "values": {"sites": {"Cs1": {"Vzz_1e21_V_per_m2": 6.55, "asymmetry": 0.0, "Vzz_axis": "along c", "isotope": "133Cs", "quadrupole_coupling_size_MHz": 0.543, "highest_NQR_line_MHz": 0.116}, "Cs2": {"Vzz_1e21_V_per_m2": 5.84, "asymmetry": 0.69, "Vzz_axis": "at right angles to c", "isotope": "133Cs", "quadrupole_coupling_size_MHz": 0.484, "highest_NQR_line_MHz": 0.098}, "P": {"Vzz_1e21_V_per_m2": 0.53, "asymmetry": 0.0}, "Te": {"Vzz_1e21_V_per_m2": -1.31, "asymmetry": 0.0}}}, "ground_state": {"method": "r²SCAN+rVV10", "program": "dft", "energy_above_hull_meV_per_atom": 0, "magnetic_order": "none"}, "notes_on_the_results": {"notes": ["The remaining notes are on the crystal's structure and ground state.", "In r²SCAN+rVV10, a gap as narrow as this crystal's is often half the real one, or less."]}, "run_times": {"this_property": ["r²SCAN+rVV10 single point with electric field gradients (7 atoms, 128 k-points): 23 s on 4 vCPUs (Intel Xeon)."]}}